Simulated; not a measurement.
{"formula": "Sr6Zn5", "space_group": "Immm", "property": "magnetic moments under pressure", "method": {"name": "r²SCAN, from cells of slightly less and more volume with the shape and atoms relaxed, at 0 K", "program": "dft", "known_error": "In our tests of r²SCAN on three strongly magnetic metals, the net moment's fall with pressure was within 12% of the measured one in two of them, but three times too small in YFe₂, and in 29 crystals whose d ln m/d ln V was 1 or more, another meta-GGA found no magnetic order in half, and typically differed by a factor of two in the rest."}, "caution": "The crystal's structure or ground state is in some doubt; see the notes after the results.", "values": {"log_moment_slope_with_log_volume": 3.24, "hydrostatic_bulk_modulus_GPa": 24.1}, "structure": {"cell": {"a": 5.511, "b": 7.752, "c": 16.498}, "sites": [["Sr", "4g", 0, 0.2461, 0], ["Sr", "8l", 0, 0.2516, 0.3326], ["Zn", "2b", 0, 0.5, 0.5], ["Zn", "4i", 0, 0, 0.1675], ["Zn", "4j", 0.5, 0, 0.3296]], "relaxed_in": "r²SCAN", "starting_structure": "a calculated one from the Alexandria database"}, "ground_state": {"method": "r²SCAN", "program": "dft", "energy_above_hull_meV_per_atom": 52, "magnetic_order": "antiferromagnetic"}, "notes_on_the_results": {"notes": ["With 2% less and more volume (steps of 0.02 in ln V), and the shape and atoms relaxed, in the same magnetic order, the pressure changes by +0.50 and −0.46 GPa, which is a bulk modulus of 24.1 GPa. Each 1% of volume changes a by 0.33%, b by 0.34% and c by 0.34%.", "The integral of the spin density's size, which is 0.11 μB per atom, changes by −6.31% when squeezed and by +6.65% when stretched, so d ln m/d ln V is 3.24.", "The remaining notes are on the crystal's structure and ground state.", "Only some starts reach its moments, and DFT often gives such a metal moments that the real one lacks, so this one's may not be real."]}, "run_times": {"this_property": ["r²SCAN relaxation in a fixed cell, 6 runs (22 atoms, 140 k-points, spin-polarised): from 51 s (1 step) to 3.9 min (3 steps) on 16 vCPUs, summing to 14 min."]}}